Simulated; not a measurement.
{"formula": "Ge3N4", "space_group": "Fd-3m", "property": "point defect", "of": {"defect": "interstitial N"}, "method": {"name": "HSE06 supercell at one k-point, with the atoms held where r²SCAN left them after a search in PBEsol, and corrected for its size", "program": "VASP 6.6.1, with our DFT code for the band gap and the permittivities, and pydefect 0.10.1 for the correction", "known_error": "This sort of defect wasn't checked systematically, but donors' levels deeper than 0.1 eV were 0.3 eV from measured ones on average, and anion vacancies' 0.5 eV."}, "notes": ["VASP then ran HSE06 on six of the defect's structures and on the perfect cell, with the atoms held. Those are the states that were stable in r²SCAN or might become so, and the hybrid hasn't tested any other charge. The valence-band top is the perfect cell's highest level, moved by r²SCAN's step from its k-point to the true top, and the gap of 3.4 eV is HSE06's by our DFT code.", "The search stops at a charge of +3, though the defect has more electrons to lose. So a level may be missing where the Fermi level is low.", "Each charge's spin was chosen in PBEsol, at a k-point that splits degenerate levels, so a higher one may be the true one. Only its likeliest places were calculated, so a lower one may have been missed. Only the nearest neighbours are listed, so longer bonds may be left out.", "The remaining notes are on the crystal's structure and ground state.", "The gap in r²SCAN is typically 20 to 30% too narrow, by our tests."], "caution": "Some of these results are doubtful; see the notes after them.", "values": {"host_band_gap_eV": 3.44, "stable_charges": [3, 1, 0, -1], "further_charges_may_be_stable": true, "transition_levels": [{"charges": "+3/+1", "above_valence_band_eV": 1.15, "below_conduction_band_eV": 2.29}, {"charges": "+1/0", "above_valence_band_eV": 1.69, "below_conduction_band_eV": 1.75}, {"charges": "0/-1", "above_valence_band_eV": 2.2, "below_conduction_band_eV": 1.24}]}, "structure": {"origin_choice": 2, "cell": {"a": 8.215}, "sites": [["Ge", "8a", 0.125, 0.125, 0.125], ["Ge", "16d", 0.5, 0.5, 0.5], ["N", "32e", 0.2581, 0.2581, 0.2581]], "relaxed_in": "r²SCAN", "starting_structure": "a calculated one from the Materials Project"}, "ground_state": {"method": "r²SCAN", "program": "our DFT code", "energy_above_hull_meV_per_atom": 108, "magnetic_order": "none"}, "notes_on_the_results": {"notes": ["Charges from +3 to −3 were calculated, in a supercell of 84 atoms whose images lie 10.1 Å apart. There, at one mean-value k-point, away from Γ, VASP relaxed 27 defect structures with PBEsol, and then, with r²SCAN, the best at each charge that the defect held. A relaxation stops, often at its first step in the second functional, once it is predicted to gain under 4 meV more in the first or 8 meV in the second, and that gain is counted. One that runs out of steps may have up to 50 meV left. The size correction (after Kumagai and Oba) uses a static permittivity of 14.8.", "As the Fermi level rises through the gap, the defect's charge goes from +3 to +1, then 0, then −1. (+3/+1) lies 1.15 eV above the valence-band top and 2.29 eV below the conduction-band bottom. It takes more than one electron at once (negative U), and there the charge +2 lies 0.18 eV higher. (+1/0) lies 1.69 eV above the valence-band top and 1.75 eV below the conduction-band bottom. (0/−1) lies 2.20 eV above the valence-band top and 1.24 eV below the conduction-band bottom.", "Counting from the valence-band top, the study from r²SCAN's energies, in the same gap, has (+3/+2) at 0.95 eV; (+2/+1) at 1.06 eV; (+1/0) at 1.66 eV; (0/−1) at 2.28 eV.", "At a charge of −1, it has 1 N at 1.37 Å. At a charge of 0, with one unpaired electron and 63% of the atoms' spin on two N, it has 1 N at 1.32 Å, and one N atom has moved 0.7 Å away from it. At a charge of +1, it has 1 N at 1.23 Å. At a charge of +3, it has 3 N at 1.42 to 1.52 Å, and one Ge atom has moved 0.9 Å away from it.", "At a charge of +1, HSE06 leaves a force of 1.2 eV/Å, net of any in the perfect cell, on an atom, so that state might gain up to some tenths of an eV by relaxing.", "HSE06 often makes so wide a gap too narrow, by a few tenths of an eV or, in the widest, by over 2 eV, so levels may lie further from one edge or both than is given, and one just inside the true gap may be missed.", "The remaining notes are on the crystal's structure and ground state.", "The crystal lies 108 meV per atom above another structure of this formula, one from the Materials Project in space group P31c."]}, "run_times": {"this_property": ["Our DFT code, r²SCAN single point (14 atoms, 4×4×4 k-mesh): 5 s on 4 vCPUs (AMD EPYC).", "Our DFT code, HSE06 single point with band energies (14 atoms, 4×4×4 k-mesh, bands at 1 k-point): 16 s on 16 vCPUs (AMD EPYC).", "Our DFT code, r²SCAN single point with band energies (14 atoms, 5×5×5 k-mesh, bands at 4 k-points): 6 s on 4 vCPUs (AMD EPYC).", "Our DFT code, r²SCAN DFPT Γ-point phonons, permittivity and Born charges with their ground state (14 atoms, 5×5×5 k-mesh, further k-points of its own for the field's response): 42 s on 4 vCPUs (AMD EPYC 9R45).", "pydefect, finite-size charge corrections, 40 runs: 2 to 3 s each on 4 vCPUs, summing to 93 s.", "Its runs, timed or not, include those on the perfect crystal, and the semilocal search for the defect's structures."]}}